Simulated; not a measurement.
{"formula": "CuPt2F12", "space_group": "P-1", "property": "surface energy and work function", "of": {"face": "(0 1 6)", "termination": "2 F (out of CuPt2F12), with PtF4 (out of CuPt2F12) at 1.32 Å, CuPtF8 (out of CuPt2F12) at 2.69 Å, CuPt2F10 (out of CuPt2F12) at 4.06 Å and CuPt2F12 at 5.43 Å beneath it as cut"}, "method": {"name": "r²SCAN+rVV10 on a slab", "program": "dft", "known_error": "In our r²SCAN tests on four faces of Fe and Ni, work functions were 0.25 to 1.0 eV too low, and Fe's mean surface energy matched measurement; other magnets' are untested."}, "notes": ["The slab was started in the crystal's magnetic order, and no other was tried at the face.", "The surface stress is rough: in our test on one face of a metal, it went from 0.8 to 1.9 N/m with the mesh and the thickness.", "Layers, chains or molecules can stay where the learned potential left them, with forces under the limit, so the outer atoms' moves are unsure.", "The moments are sizes, for each element's outermost atoms, however deep those lie. Each is within a sphere whose radius is about 0.4 of its atom's shortest bond, so a change in that bond at the face changes the value by that alone.", "The cut isn't flat, but goes round some atoms.", "The cut breaks 1.5 Cu–F (1.94 Å) bonds per nm², for the two new faces together.", "The slab is bare and stoichiometric. A learned potential (PET-OMat) chose its cut and starting positions, from which r²SCAN+rVV10 relaxed it. A reconstruction may have been missed, and no other thickness was tried.", "The values leave out spin–orbit coupling.", "The remaining notes are on the crystal's structure and ground state.", "Without a U, r²SCAN+rVV10 can turn an insulating oxide or halide with moments into a metal.", "r²SCAN+rVV10 can give a metal moments that are too large, or that the real one lacks, and can choose the wrong order."], "caution": "Some of these results are doubtful; see the notes after them.", "structure": {"cell": {"a": 4.842, "b": 5.283, "c": 8.258, "alpha": 73.67, "beta": 89.55, "gamma": 63.22}, "sites": [["Cu", "1a", 0, 0, 0], ["Pt", "2i", 0.2518, 0.5052, 0.7479], ["F", "2i", 0.0394, 0.2511, 0.4465], ["F", "2i", 0.0355, 0.2492, 0.1231], ["F", "2i", 0.0439, 0.2502, 0.794], ["F", "2i", 0.4468, 0.7469, 0.7033], ["F", "2i", 0.4561, 0.7505, 0.0418], ["F", "2i", 0.4812, 0.7404, 0.3693]], "relaxed_in": "r²SCAN+rVV10", "starting_structure": "a guess, made by putting other elements into another crystal's structure, and relaxing or resizing it with learned potentials", "slab": {"atoms": 120, "thickness_A": 11.0, "surface_cell": {"a": 4.84, "b": 26.9, "gamma": 90.7}}}, "values": {"surface_energy_J_per_m2": 0.25, "work_function_eV": 9.25, "tensile_surface_stress_averaged_over_directions_N_per_m": 0.0, "outer_atoms_move_out_from_slab_middle_A": {"F": -0.02}, "moment_within_spheres_of_topmost_atoms_μB": {"Cu": 0.82}, "their_moment_within_spheres_in_the_crystal_μB": {"Cu": 1.0}}, "ground_state": {"method": "r²SCAN+rVV10", "program": "dft", "energy_above_hull_meV_per_atom": 0, "magnetic_order": "ferromagnetic"}, "notes_on_the_results": {"notes": ["The work function lies outside the usual range, so it may be wrong."]}, "run_times": {"this_property": ["The learned potential PET-OMat, first guess at the structure, which DFT may not use (15 atoms): 16 s on 4 vCPUs (AMD EPYC).", "The learned potential PET-OMat, screening and relaxations of candidate slabs, 5 runs: from 11 s (at most 96 atoms) to 6.5 min (at most 96 atoms, 12 faces) on 16 vCPUs, summing to 18 min.", "r²SCAN+rVV10 relaxation in a fixed cell, 3 runs (spin-polarised, cell with vacuum): from 77 s (30 atoms, 56 k-points, 5 steps) to 30 min (120 atoms, 16 k-points, 6 steps) on 16 vCPUs (Intel Xeon), summing to 39 min.", "r²SCAN+rVV10 single point, 6 runs (spin-polarised): from 1.7 min (15 atoms, 1,188 k-points) to 19 min (120 atoms, 36 k-points, cell with vacuum) on 16 vCPUs (Intel Xeon), summing to 35 min.", "Together these used 24 vCPU-hours.", "These runs were for 3 cuts of its faces together."]}}